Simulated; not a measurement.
{"formula": "HfIrPdGa", "space_group": "F-43m", "property": "optical response and colour of a metal", "method": {"name": "r²SCAN", "program": "dft", "known_error": "In our tests on 21 metals, its reflectance near 633 nm missed the measured one by 4 percentage points in the median, but by 19 to 28 in copper, TiN and AuAl₂, and in an earlier test by 38 in VN."}, "notes": ["The spectrum is that of independent particles, without local fields or spin–orbit coupling. The free electrons' damping isn't calculated, but taken as 0.1 eV. The transitions between bands are smeared by 0.1 eV, and their lifetimes, which would smooth peaks and dips, are left out.", "A reflectance is a flat surface's at normal incidence, and the colour is that of its mirror reflection in daylight. They and ε are means over polarisations. The film is free-standing and has that mean ε, and the sunlight is AM1.5G. The sphere is far smaller than the wavelength, and a value for a range is a mean over photon energy. The dip is the lowest clear local minimum from 390 to 750 nm, and its place is only rough.", "The lowest plasmon is taken as the first energy at which ε₁ rises through zero with an ε₂ under 2, or under 5 if that zero is sharp. The strongest peak of energy loss can lie far higher. Over 8 eV ε₁ often grazes zero, so the plasmon can be many eV wide, and another zero could have counted. Its energy hasn't been tested against measurement."], "values": {"unscreened_plasma_energy_of_free_electrons_eV": 4.9, "lowest_plasmon_eV": 14.95, "interband_onset_eV": null, "reflectance_percent": {"450 nm": 40, "550 nm": 44, "633 nm": 34, "650 nm": 33}, "permittivity_at_633_nm": {"ε1": 6.0, "ε2": 9.1}, "dip_in_reflectance": {"wavelength_nm": 680, "reflectance_percent": 30}, "interband_ε2": {"0.5 eV": 48, "0.75 eV": 61, "1 eV": 41, "1.25 eV": 10, "1.5 eV": 12, "2 eV": 9.5, "3 eV": 12, "5 eV": 14}, "colour_CIELAB": {"L*": 70, "a*": -5, "b*": 1, "C*": 5}, "sunlight_absorbed_by_an_opaque_piece_percent": 45, "daylight_through_a_10_nm_film_percent": 34, "absorption_of_a_small_sphere_in_water_um2_per_um3": {"400 to 700 nm": 14, "700 to 1350 nm": 9.5}, "mean_interband_ε2_from_800_to_2500_nm": 35}, "structure": {"cell": {"a": 6.343}, "sites": [["Hf", "4a", 0, 0, 0], ["Ir", "4c", 0.25, 0.25, 0.25], ["Pd", "4d", 0.75, 0.75, 0.75], ["Ga", "4b", 0.5, 0.5, 0.5]], "relaxed_in": "r²SCAN", "starting_structure": "a calculated one from the Alexandria database"}, "ground_state": {"method": "r²SCAN", "program": "dft", "energy_above_hull_meV_per_atom": 84, "magnetic_order": "none"}, "notes_on_the_results": {"notes": ["The mean ε₁ first rises through zero at 1.76 eV, but with an ε₂ of 6.4 that is too damped to count as a plasmon. The lowest zero that is sharp, or has little loss, is the plasmon at 14.95 eV.", "Up to 8 eV, the mean ε₂ of the transitions between bands has local peaks of 61 at 0.7 eV, 14 at 2.2 eV, 17 at 3.6 eV and 17 at 5.4 eV. It is already over 1 at 0.3 eV, the lowest energy that is looked at, so no onset is given. A clear window, in which it stays under 1 just above the plasmon, is looked for only where the plasmon lies under 5 eV.", "Between 0.5 and 5 eV, a small sphere of it in water absorbs with its most prominent peak at 1.72 eV, where its cross-section for each volume is 26 μm² per μm³ and ε is −2.1 + 6.8i. The sphere's plasmon needs ε₁ near −3.5 and a small ε₂."]}, "run_times": {"this_property": ["r²SCAN single point with independent-particle optics (4 atoms, 1,024 k-points, 73 bands, k·p interpolation between the k-points): 43 s on 4 vCPUs (Intel Xeon)."]}}